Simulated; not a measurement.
{"series": "Core levels after adsorption of NH3 on the bare (110) faces of zinc-blende semiconductors", "what_changes": "the compound", "about": "These values are gathered from the members' own records, and the series may have further members that aren't given here. A pair of members is compared in the methods that have both. The methods disagree on it if two put it in opposite orders, each by more than any stated margin, and it's otherwise too close to tell if one is within that margin. Signs are counted likewise. A percentage is null where the mean size is within the margin. Agreement between methods doesn't show that they're right.", "quantities": [{"quantity": "N 1s binding energy from the clean face's vacuum level, in eV", "methods_and_checks": ["Plane-wave PAW DFT in VASP 6.6.1, as the difference of total energies with and without a core hole, corrected on a surface for the hole's periodic images. Each functional takes the same structure, which r²SCAN+rVV10 in our DFT code relaxed, mostly from a learned potential's proposal. Each element's binding energies are tied to one measured line, so the functionals' agreement on their size shows little, and it's their changes between members that test them. The runs have a frozen core, and on our test molecules r²SCAN's 2p shifts of Al, Si, P and S were on average 6 to 7% larger than all-electron PySCF's, by up to 0.6 eV, and some metals' were off by as large a share or more. A small shift whose initial- and final-state parts nearly cancel can be off by a larger one. A member with unlike atoms of an element gives the sort that its note names. Unless the quantity names an element, that atom can be of another element from one member to the next, as the one that binds comes first. Outside metals each face has its own zero, its vacuum level, so a change of binding energy between faces includes that of their potentials, and spectra wouldn't show it as it stands. Members can differ in their site and coverage, and their own records have the known errors."], "members": [{"member": "bare GaAs(110)", "note": "1s of N in NH3, bonded to 3 H, and to Ga of the surface; its sort is unchecked against measurements", "r²SCAN": 405.4, "HSE06": 405.4, "PBEsol": 405.26}, {"member": "bare InP(110)", "note": "1s of N in NH3, bonded to 3 H, and to In of the surface; its sort is unchecked against measurements", "r²SCAN": 405.14, "HSE06": 405.14, "PBEsol": 405.03}, {"member": "bare In₀.₅Ga₀.₅As(110)", "note": "1s of N in NH3, bonded to 3 H, and to Ga of the surface; its sort is unchecked against measurements", "r²SCAN": 405.32, "HSE06": 405.35, "PBEsol": 405.18}], "agreement": {"margin": 0.1, "all methods": {"on_each_member's_sign": {"agree": 3, "disagree": 0}, "on_each_pair's_order": {"agree": 2, "disagree": 0, "too_close_to_tell": 1}}, "HSE06 against r²SCAN": {"on_each_member's_sign": {"agree": 3, "disagree": 0}, "on_each_pair's_order": {"agree": 2, "disagree": 0, "too_close_to_tell": 1}, "mean_difference": 0.01, "mean_absolute_difference_as_percent_of_the_mean_size": 0.0, "mean_absolute_difference_in_changes_between_members_as_percent_of_their_mean_size": 11.5}, "PBEsol against r²SCAN": {"on_each_member's_sign": {"agree": 3, "disagree": 0}, "on_each_pair's_order": {"agree": 2, "disagree": 0, "too_close_to_tell": 1}, "mean_difference": -0.13, "mean_absolute_difference_as_percent_of_the_mean_size": 0.0, "mean_absolute_difference_in_changes_between_members_as_percent_of_their_mean_size": 11.5}}}, {"quantity": "shift from free NH3's N bonded to 3 H, in eV", "methods_and_checks": ["Plane-wave PAW DFT in VASP 6.6.1, as the difference of total energies with and without a core hole, corrected on a surface for the hole's periodic images. Each functional takes the same structure, which r²SCAN+rVV10 in our DFT code relaxed, mostly from a learned potential's proposal. Each element's binding energies are tied to one measured line, so the functionals' agreement on their size shows little, and it's their changes between members that test them. The runs have a frozen core, and on our test molecules r²SCAN's 2p shifts of Al, Si, P and S were on average 6 to 7% larger than all-electron PySCF's, by up to 0.6 eV, and some metals' were off by as large a share or more. A small shift whose initial- and final-state parts nearly cancel can be off by a larger one. A member with unlike atoms of an element gives the sort that its note names. Unless the quantity names an element, that atom can be of another element from one member to the next, as the one that binds comes first. Outside metals each face has its own zero, its vacuum level, so a change of binding energy between faces includes that of their potentials, and spectra wouldn't show it as it stands. Members can differ in their site and coverage, and their own records have the known errors."], "members": [{"member": "bare GaAs(110)", "note": "1s of N in NH3, bonded to 3 H, and to Ga of the surface; counted from free NH3's N bonded to 3 H; its sort is unchecked against measurements", "r²SCAN": -0.12, "HSE06": -0.12, "PBEsol": -0.26}, {"member": "bare InP(110)", "note": "1s of N in NH3, bonded to 3 H, and to In of the surface; counted from free NH3's N bonded to 3 H; its sort is unchecked against measurements", "r²SCAN": -0.38, "HSE06": -0.38, "PBEsol": -0.49}, {"member": "bare In₀.₅Ga₀.₅As(110)", "note": "1s of N in NH3, bonded to 3 H, and to Ga of the surface; counted from free NH3's N bonded to 3 H; its sort is unchecked against measurements", "r²SCAN": -0.2, "HSE06": -0.17, "PBEsol": -0.34}], "agreement": {"margin": 0.1, "all methods": {"on_each_member's_sign": {"agree": 3, "disagree": 0}, "on_each_pair's_order": {"agree": 2, "disagree": 0, "too_close_to_tell": 1}}, "HSE06 against r²SCAN": {"on_each_member's_sign": {"agree": 3, "disagree": 0}, "on_each_pair's_order": {"agree": 2, "disagree": 0, "too_close_to_tell": 1}, "mean_difference": 0.01, "mean_absolute_difference_as_percent_of_the_mean_size": 4.3, "mean_absolute_difference_in_changes_between_members_as_percent_of_their_mean_size": 11.5}, "PBEsol against r²SCAN": {"on_each_member's_sign": {"agree": 3, "disagree": 0}, "on_each_pair's_order": {"agree": 2, "disagree": 0, "too_close_to_tell": 1}, "mean_difference": -0.13, "mean_absolute_difference_as_percent_of_the_mean_size": 55.7, "mean_absolute_difference_in_changes_between_members_as_percent_of_their_mean_size": 11.5}}}, {"quantity": "shift from the substrate's own line, of a surface atom that the species has changed, in eV", "methods_and_checks": ["Plane-wave PAW DFT in VASP 6.6.1, as the difference of total energies with and without a core hole, corrected on a surface for the hole's periodic images. Each functional takes the same structure, which r²SCAN+rVV10 in our DFT code relaxed, mostly from a learned potential's proposal. Each element's binding energies are tied to one measured line, so the functionals' agreement on their size shows little, and it's their changes between members that test them. The runs have a frozen core, and on our test molecules r²SCAN's 2p shifts of Al, Si, P and S were on average 6 to 7% larger than all-electron PySCF's, by up to 0.6 eV, and some metals' were off by as large a share or more. A small shift whose initial- and final-state parts nearly cancel can be off by a larger one. A member with unlike atoms of an element gives the sort that its note names. Unless the quantity names an element, that atom can be of another element from one member to the next, as the one that binds comes first. Outside metals each face has its own zero, its vacuum level, so a change of binding energy between faces includes that of their potentials, and spectra wouldn't show it as it stands. Members can differ in their site and coverage, and their own records have the known errors."], "members": [{"member": "bare GaAs(110)", "note": "2p3/2 of surface Ga bonded to 3 As, and to N of the species; its sort is unchecked against measurements", "r²SCAN": 0.08, "HSE06": 0.08, "PBEsol": 0.08}, {"member": "bare InP(110)", "note": "3d5/2 of surface In bonded to 3 P, and to N of the species; its sort is unchecked against measurements", "r²SCAN": 0.03, "HSE06": 0.04, "PBEsol": 0.04}, {"member": "bare In₀.₅Ga₀.₅As(110)", "note": "2p3/2 of surface Ga bonded to 3 As, and to N of the species; its sort is unchecked against measurements", "r²SCAN": 0.04, "HSE06": 0.04, "PBEsol": 0.04}], "agreement": {"margin": 0.1, "all methods": {"on_each_member's_sign": {"agree": 0, "disagree": 0, "too_close_to_tell": 3}, "on_each_pair's_order": {"agree": 0, "disagree": 0, "too_close_to_tell": 3}}, "HSE06 against r²SCAN": {"on_each_member's_sign": {"agree": 0, "disagree": 0, "too_close_to_tell": 3}, "on_each_pair's_order": {"agree": 0, "disagree": 0, "too_close_to_tell": 3}, "mean_difference": 0.00333, "mean_absolute_difference_as_percent_of_the_mean_size": null, "mean_absolute_difference_in_changes_between_members_as_percent_of_their_mean_size": null}, "PBEsol against r²SCAN": {"on_each_member's_sign": {"agree": 0, "disagree": 0, "too_close_to_tell": 3}, "on_each_pair's_order": {"agree": 0, "disagree": 0, "too_close_to_tell": 3}, "mean_difference": 0.00333, "mean_absolute_difference_as_percent_of_the_mean_size": null, "mean_absolute_difference_in_changes_between_members_as_percent_of_their_mean_size": null}}}]}